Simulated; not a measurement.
{"title": "F• breaking the Si–Ge dimer bond of (*Ge)₂(*GeF)SiF, from the Si side, on Si(100)-(2×1), with one F on each dimer atom", "sort": "a radical's attack on a dimer bond", "process": "chemical etching, by neutral molecules or atoms in a vacuum, with no ions, light or solvent", "equation": "(*Ge)₂(*GeF)SiF + F(g) → (*Ge)₂SiF₂ + *GeF•", "notation": "A star marks an atom that is bound to the rest of the solid, a dot a dangling bond, and (g) one molecule or atom in the gas.", "surface": "Si(100)-(2×1), with one F on each dimer atom. Ge took the place of three of the Si atoms that bind the reacting atom to the solid.", "molecules": ["F, fluorine atom"], "series": [{"series": "A radical breaks one of a surface atom's bonds (the etchant: F; the surface: Si(100)-(2×1), with one F on each dimer atom; the site: 1; the atom's end groups: F; the atom's bonds to the solid: 3; the atom that the radical attacks: the reacting one; the atom's replaced neighbours: 3 Ge; the kind of bond: one to the solid)", "what_changes": "the bond", "here": "to *GeF (a dimer bond)"}, {"series": "A radical breaks one of a surface atom's bonds (the etchant: F; the surface: Si(100)-(2×1), with one F on each dimer atom; the site: 1; the atom's end groups: F; the atom's bonds to the solid: 3; the atom that the radical attacks: the reacting one; the kind of bond: one to the solid)", "what_changes": "the atom's replaced neighbours, and where an atom has unlike bonds the one that breaks", "here": "3 Ge, bond to *GeF (a dimer bond)"}, {"series": "A radical breaks one of a surface atom's bonds (the etchant: F; the surface: Si(100)-(2×1), with one F on each dimer atom; the site: 1; the atom's end groups at first: F; the atom that the radical attacks: the reacting one; the atom's replaced neighbours: 3 Ge; the kind of bond: one to the solid; the earlier steps' gas: F₂)", "what_changes": "the number of earlier steps on that atom, and where an atom has unlike bonds the one that breaks", "here": "0, (*Ge)₂(*GeF)SiF, bond to *GeF (a dimer bond)"}, {"series": "A radical breaks one of a surface atom's bonds (the etchant: X; the surface: Si(100)-(2×1), with one X on each dimer atom; the site: 1; the bond: to *GeX (a dimer bond); the atom's end groups: X; the atom's bonds to the solid: 3; the atom that the radical attacks: the reacting one; the atom's replaced neighbours: 3 Ge)", "what_changes": "the halogen X", "here": "F"}], "method": {"slab": "The slab was cut from the bulk crystal, with 7 atomic layers and an H-capped back. The lowest 2 layers and their H are held. For this record DFT relaxed all but the 32 held atoms of the slab's 80 (Ge₃Si₅₃H₁₆F₈), in a periodic cell of 10.87 by 10.87 Å at 90° (1.18 nm²) that is 25 Å high.", "dft": "Plane-wave PAW DFT, with a cutoff of 570 eV (around which the plane waves fade out), a 2×2 mesh of k-points shifted from Γ by 0.5 and 0.5 of a step, Gaussian smearing of 0.01 eV and a dipole correction. Each gas is one molecule in a box, at the same cutoff. Structures were converged on r²SCAN+rVV10's own forces, to 0.03 eV/Å unless a doubt says otherwise, by our optimiser, in which a learned potential only chooses the next point. Each energy is then a single point with a search for lower electronic states, magnetic ones included. The values in HSE06-D3(BJ), rev-vdW-DF2 and RPBE are such single points on r²SCAN+rVV10's structures, and not those methods' own minima or saddles. RPBE has no dispersion term, so can put a state that dispersion binds, as it does a large adsorbed molecule, far too high.", "search": "Paths were searched with the potential PET-MAD (PET-MAD-S 1.6, learned from r²SCAN without spin), with D3(BJ) added. From 1 choice of reacting atoms it relaxed 97 poses with the bonds half made, tried to climb from 4 of them to saddles, and drove the bonds from 10 other starts, and found 13 paths, repeats included. The lowest paths, if any, were then tried in DFT. A lower path, or another reaction altogether, may exist. Any barrier between the gas and the path's start wasn't searched for in DFT. Beside those counts, a second search from 21 new starts, with another learned potential, offered DFT one further path. Paths that begin after some other reaction were refused. The lowest product was also sought by a second search, from new starts. Products with no other broken bond were also sought from every side of the bond. The searches for paths gave DFT none of this step. In a further try DFT led the etchant to the bond along 5 open lines, which PET-MAD had helped to choose. On a line, one of the etchant's atoms was held near points 0.2 Å apart while the rest relaxed roughly, and was then let go. Saddles were sought freely from the humps of any line that ended as asked. Of 5 starts, 2 gave the step's new bonds with no other change, and 3 took the etchant to another atom or bond. The path that is given came from that try.", "clusters": "A value “on a cluster” is the slab's in HSE06-D3(BJ), plus the named method's less HSE06-D3(BJ)'s on H12F3Ge3Si6, which is cut from each structure around the reacting atoms, with H on its 12 cut bonds. A gas is its own cluster. Those runs are the DFT code's, all-electron and scalar-relativistic, with the functionals in x2c-TZVPPall with added diffuse functions, and with no counterpoise correction. Whatever the cluster leaves out, such as most of a molecule's binding by dispersion, stays the hybrid's. As a test of the cut, the change from r²SCAN+rVV10 to HSE06-D3(BJ) in the reaction energy differs by 0.09 eV between cluster and slab, or 2% of that value.", "zero_point_terms": "They are harmonic, from the vibrations of 9 atoms at and around the reacting bonds, with all the others held.", "warnings": "The optimiser's points go through the program's interface for dynamics, which can warn of a trajectory's energy whenever the search jumps to an unrelated structure. A real change of electronic state at a given structure shows against its single point, and is then listed as a doubt."}, "known_errors": ["For five abstractions of H from silanes and germane by H or Br atoms in the gas, whose measured activation energies are 0.03 to 0.22 eV, r²SCAN+rVV10 and HSE06-D3(BJ) gave no barrier, and CCSD(T) on r²SCAN+rVV10's paths was 67% too low, so all missed our mark. The highest step of one atom's removal didn't predict the measured activation energies of eight whole etches of Si and SiO₂, and missed our mark. Three of those, all by halogens or their atoms, had a stage for which no path to a stable product was found, and the other five were off by 0.8 eV on average (about 80%).", "In a random 44 steps with a whole barrier, a harder search from another seed moved that by a mean 0.04 eV (3%), and lowered no highest saddle by over 0.05 eV, but in two it found only a barrier 0.3 or 0.5 eV (5 or 48%) higher. Of eight with a partial or stray path, it lowered one by 1.05 eV (75% of those barriers' mean). Of 11 with no barrier, it gave a saddle in one. ", "Energies are electronic ones, extrapolated to no smearing, with no zero-point, thermal or entropy terms and no spin–orbit coupling. They hold for this slab and coverage, and the slab's size wasn't varied for this case."], "doubts": ["Semilocal DFT spreads an unpaired electron too widely, which usually lowers a radical's barriers, and can remove them."], "reacting_bonds": {"mechanism_searched": "The radical binds to the reacting Si atom, and the bond parts. An attack on the bond's other atom is another step.", "site_and_mechanism": "directly", "bonds_to_form": ["Si49–F81"], "bonds_to_break": ["Si49–Ge52"]}, "outcome": "No barrier was found along this path. DFT followed it to the reacted state. It starts 0.19 eV below the reactants apart, with the gas's nearest atom 3.1 Å from one of the surface's. The etchant was led in along one line, and was let go 2.0 Å from the atom at which it was aimed. From any point to a later one the energy rose by no more than 0.01 eV. On that line the radical first bound to the bond's other atom, and was led on from there. A free one would probably rest there, and the barrier onward from there isn't given.", "values": [{"quantity": "barrier from the path's start to its end, for a radical that is led past another atom"}, {"quantity": "reaction energy", "definition": "The energy of the path's end less that of the reactants apart. It's negative where the step releases energy. The product is the minimum in which this path ends, and may not be the lowest.", "eV": {"r²SCAN+rVV10": -4.44, "HSE06-D3(BJ)": -4.14, "rev-vdW-DF2": -4.54, "RPBE": -3.85, "ωB97M-V on a cluster": -4.36}, "agreement": "The slab's 3 methods with dispersion agree on the sign, and span 0.40 eV, or 9% of r²SCAN+rVV10's value. RPBE, without dispersion, has the same sign as r²SCAN+rVV10.", "zero_point_term_to_add_eV": {"r²SCAN+rVV10": 0.06}}], "notes": ["A separate search over sites and conformers found no product of this equation alone that lies more than 0.05 eV below this path's."], "states": {"about": "All of these are r²SCAN+rVV10's, unless a key names another method. An atom's number is its place in the cell, and a bonded neighbour is any atom within about 1.3 times the sum of the covalent radii, which at a saddle can be a mere contact. Energies count from the surface before the step, with any arriving gas far away. Bader's charges are left out where their basins were doubtful, and on a slab with covalent bonds between like atoms, where their signs can mislead. Löwdin's are on another scale, and are too positive by the electrons that their orbitals miss, as their mean shows. Atoms' moments are Hirshfeld's. A slab's gap and edges are those of the whole thin slab at its k-points, surface states and underside included, so they aren't the material's own. Those points omit Γ, so they can overstate even the slab's gap, and serve only to compare states. The dipole is the whole cell's, and is positive where its positive end is on top.", "in_order": [{"state": "the surface before the step", "is": "a minimum", "lengths_Å": {"Si49–Ge52": 2.46}, "bonded_neighbours_Å": {"Si49": "F73 1.60, Ge48 2.38, Ge41 2.38, Ge52 2.46", "Ge52": "F76 1.75, Si44 2.40, Si43 2.40, Si49 2.46"}, "loewdin_charges_e": {"Si49": 0.78, "Ge52": 0.53, "mean of all atoms": 0.04}, "gap_eV": {"r²SCAN+rVV10": 1.44, "HSE06-D3(BJ)": 1.88}, "band_edges_from_the_vacuum_eV": {"r²SCAN+rVV10": {"highest_filled": -6.8, "lowest_empty": -5.36}, "HSE06-D3(BJ)": {"highest_filled": -7.17, "lowest_empty": -5.29}}, "dipole_e_Å": -1.08}, {"state": "the arriving gas", "is": "an atom of F", "bonded_neighbours_Å": {"F81": "none"}, "loewdin_charges_e": {"F81": 0.0, "mean of all atoms": 0.0}, "moments_muB": {"molecule": 1.0, "F81": 1.0}}, {"state": "the path's start", "is": "no minimum, but the outer end of the line along which the etchant was led", "energy_eV": -0.19, "lengths_Å": {"Si49–F81": 4.11, "Si49–Ge52": 2.46}}, {"state": "the path's end", "is": "a minimum", "energy_eV": -4.44, "lengths_Å": {"Si49–F81": 1.6, "Si49–Ge52": 3.97}, "bonded_neighbours_Å": {"Si49": "F73 1.59, F81 1.60, Ge41 2.37, Ge48 2.37", "Ge52": "F76 1.79, Si44 2.42, Si43 2.42", "F81": "Si49 1.60"}, "loewdin_charges_e": {"Si49": 1.29, "Ge52": 0.54, "F81": -0.46, "mean of all atoms": 0.04}, "moments_muB": {"cell": 1.0, "Ge52": 0.53}, "gap_eV": {"r²SCAN+rVV10": 1.07, "HSE06-D3(BJ)": 1.49}, "dipole_e_Å": -0.91}]}, "structures": {"about": "Positions in Å of the reacting groups and the atoms that hold them, with the vacuum along +z. The minima and saddles are r²SCAN+rVV10's. The slab is periodic in its plane, so two bonded atoms may be printed a cell apart.", "the path's start": "Ge41 4.14 6.76 13.77; Si43 4.00 1.38 13.73; Si44 6.77 4.15 13.74; Ge48 1.39 4.01 13.75; Si49 3.19 4.95 15.00; Ge52 4.93 3.22 14.97; F73 2.73 5.38 16.46; F76 5.42 2.68 16.55; F81 4.89 4.77 18.73", "the path's end": "Ge41 4.14 6.80 13.75; Si43 3.99 1.35 13.70; Si44 6.80 4.17 13.70; Ge48 1.36 4.01 13.75; Si49 2.68 5.47 15.05; Ge52 5.49 2.67 15.07; F73 1.69 6.46 15.82; F76 6.73 1.43 15.39; F81 3.48 4.67 16.18"}, "run_times": ["r²SCAN+rVV10 relaxation, with the learned potential PET-MAD choosing the steps, 8 runs (80 to 81 atoms): 29 to 1,742 s each on 16 vCPUs (AMD EPYC, Intel Xeon).", "r²SCAN+rVV10 single point, with a search for lower electronic states, 10 runs (80 to 81 atoms): 52 to 863 s each on 16 vCPUs (AMD EPYC, Intel Xeon).", "search for the step's paths with the learned potential PET-MAD and D3(BJ), 2 runs (81 atoms): 439 to 709 s each on 16 vCPUs (AMD EPYC).", "starts for a second search with the learned potential PET-MAD and D3(BJ), 2 runs (81 atoms): 154 to 253 s each on 8 vCPUs (AMD EPYC).", "searches for saddles and their ends with a learned potential, and not DFT, 2 runs (81 atoms): 15 to 65 s each on one shared H100.", "single points on a second search's paths with the learned potential PET-MAD and D3(BJ) (81 atoms): 51 s on 4 vCPUs (AMD EPYC).", "r²SCAN+rVV10 relaxation of a molecule in the DFT code, with the learned potential PET-MAD choosing the steps (1 atoms): 19 s on 8 vCPUs (AMD EPYC).", "r²SCAN+rVV10 single point of a molecule in the DFT code, with a search for lower electronic states (1 atoms): 22 s on 8 vCPUs (AMD EPYC).", "r²SCAN+rVV10 search for saddles and their ends in the DFT code, with the learned potential PET-MAD choosing the steps, 2 runs (81 atoms): 4,155 to 10,307 s each on 16 vCPUs (AMD EPYC, Intel Xeon).", "search for the lowest product with the learned potential PET-MAD and D3(BJ), 2 runs (81 atoms): 80 to 122 s each on 16 vCPUs (AMD EPYC, Intel Xeon).", "rev-vdW-DF2 single point of a molecule in the DFT code, with a search for lower electronic states (1 atoms): 17 s on 8 vCPUs (AMD EPYC).", "RPBE single point of a molecule in the DFT code, with a search for lower electronic states (1 atoms): 8 s on 8 vCPUs (AMD EPYC).", "HSE06-D3(BJ) single point of a molecule in the DFT code, with a search for lower electronic states (1 atoms): 10 s on 8 vCPUs (AMD EPYC).", "rev-vdW-DF2 single point, with a search for lower electronic states, 4 runs (80 to 81 atoms): 82 to 160 s each on 16 vCPUs (AMD EPYC, Intel Xeon).", "RPBE single point, with a search for lower electronic states, 4 runs (80 to 81 atoms): 36 to 338 s each on 16 vCPUs (AMD EPYC, Intel Xeon).", "HSE06-D3(BJ) single point, with a search for lower electronic states, 2 runs (80 to 81 atoms): 15 to 26 s each on one H200.", "r²SCAN+rVV10 force constants by finite differences in the DFT code, 5 runs (80 to 81 atoms): 292 to 2,518 s each on 16 vCPUs (AMD EPYC, Intel Xeon).", "r²SCAN+rVV10 force constants by finite differences in the DFT code (1 atoms): 24 s on 8 vCPUs (AMD EPYC).", "HSE06-D3(BJ) single point, with a search for lower electronic states, 2 runs (81 atoms): 288 to 353 s each on 16 vCPUs (AMD EPYC).", "search for open lines to the bond with the learned potential PET-MAD and D3(BJ) (81 atoms): 559 s on 16 vCPUs (Intel Xeon).", "r²SCAN+rVV10 search for a direct attack in the DFT code, with the learned potential PET-MAD choosing the steps, 5 runs (81 atoms): 983 to 4,593 s each on 16 vCPUs (AMD EPYC, Intel Xeon).", "first guesses at the step's saddles with the learned potential PET-MAD and D3(BJ) (81 atoms): 265 s on 16 vCPUs (AMD EPYC).", "relaxations with a learned potential, and not DFT (81 atoms): 26 s on one shared H100.", "checks of the proposed structures with the learned potential PET-MAD and D3(BJ) (81 atoms): 18 s on 8 vCPUs (AMD EPYC).", "search for an intact product with the learned potential PET-MAD and D3(BJ) (81 atoms): 252 s on 16 vCPUs (AMD EPYC).", "single points of a molecule or a capped cluster in HSE06-D3(BJ), ωB97M-V, r²SCAN+rVV10, in a triple-zeta basis, in the DFT code, 3 runs (1 to 24 atoms): 3 to 149 s each on 8 vCPUs (AMD EPYC, Intel Xeon)."]}